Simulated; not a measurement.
{"formula": "Ba2Ni(OH)6", "space_group": "P2_1/c", "property": "effective masses", "method": {"name": "r²SCAN+U without spin–orbit coupling or phonons, as the bare bands' conductivity masses, averaged over each edge's carriers at 300 K", "program": "The DFT code and BoltzTraP2 26.3.1"}, "notes": ["A carrier's mass is the harmonic mean over directions.", "The distance to the next band is the least at one k-point, among the states within 0.1 eV of the edge.", "The moments are held in their order, which a real crystal may have lost at 300 K. Another order, even of nearly the same energy, can halve or double a heavy mass.", "Values are capped at 50 mₑ. A heavier mass is only rough, and the interpolation's noise can make it far too light.", "These masses can depend strongly on the U, and with the same U two codes differed by a quarter in one of our tests. Real carriers in such a crystal may hop as small polarons, which are left out.", "Coordinates of k are in the reciprocal axes of the conventional cell.", "The remaining notes are on the crystal's structure and ground state.", "In our tests on oxides of divalent Mn or Ni, the gap in r²SCAN with a U was mostly too narrow, by up to 1.8 eV.", "r²SCAN+U can choose the wrong magnetic order, or give one to a crystal that really has none."], "caution": "Some of these results are doubtful; see the notes after them.", "structure": {"cell": {"a": 5.983, "b": 6.26, "c": 10.329, "beta": 125.08}, "sites": [["Ba", "4e", 0.2686, 0.0636, 0.7473], ["Ni", "2a", 0, 0, 0], ["O", "4e", 0.1636, 0.0118, 0.2414], ["O", "4e", 0.2187, 0.7267, 0.0357], ["O", "4e", 0.3415, 0.2056, 0.042], ["H", "4e", 0.2675, 0.1762, 0.4684], ["H", "4e", 0.3194, 0.5801, 0.8075], ["H", "4e", 0.3054, 0.7224, 0.9807]], "relaxed_in": "r²SCAN+U (U = 2.4 eV on Ni)", "starting_structure": "a measured one from the Crystallography Open Database"}, "values": {"electron_mass_mₑ": 6.3, "electron_masses_by_direction_mₑ": {"along b": 4.0, "along a": 4.7, "normal to the ab plane": "over 50"}, "electron_density_of_states_mass_mₑ": 7.4, "effective_density_of_conduction_states_at_300_K_per_cm3": 5e+20, "conduction_bottom_at": "zone-boundary point k = (0.5, 0.5, 0)", "distance_to_the_next_conduction_band_of_its_spin_eV": 0.19, "hole_mass_mₑ": 15, "hole_masses_by_direction_mₑ": {"along b": 6.8, "at 12° from the normal to the ab plane": 36, "at 12° from a": 47}, "hole_density_of_states_mass_mₑ": 12, "effective_density_of_valence_states_at_300_K_per_cm3": 1.1e+21, "valence_top_at": "zone-boundary point k = (0, 0, 0.5)", "distance_to_the_next_valence_band_of_its_spin_eV": 0.36}, "ground_state": {"method": "r²SCAN+U", "program": "dft", "energy_above_hull_meV_per_atom": 0, "magnetic_order": "antiferromagnetic"}, "notes_on_the_results": {"notes": ["Electrons, whose edge lies at the zone-boundary point k = (0.5, 0.5, 0): 4.01 mₑ along b, 4.68 along a and 80 normal to the ab plane, with a harmonic mean of 6.31. Their density-of-states mass, with all bands and valleys, is 7.38 mₑ. At the edge's own wavevector, the next band of its spin lies 0.48 eV higher. Among the states within 0.1 eV of the edge, that vertical distance falls to about 0.19 eV.", "HSE06 puts the conduction bottom at Γ, so the electrons' masses may differ from these.", "HSE06 puts the valence top at Γ, so the holes' masses may differ from these."], "on_the_method": {"known_error": "We have no test on magnets or on bands as narrow as its electrons' and holes', whose masses depend strongly on the functional and the U, and whose real carriers often hop as small polarons."}}, "run_times": {"this_property": ["r²SCAN+U single point with band energies, 5 runs (30 atoms, 120 k-points, spin-polarised): from 49 s (bands at 80 k-points) to 92 s (bands at 293 k-points) on 16 vCPUs (AMD EPYC), summing to 5.8 min.", "BoltzTraP2, band interpolation and Boltzmann transport (30 atoms, 8 bands, 428 irreducible k-points): 9 s on 4 vCPUs (AMD EPYC).", "Together these used 94 vCPU-minutes."]}}